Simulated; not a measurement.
{"formula": "Na3TaSeS3", "space_group": "R3m", "property": "Bader charges", "method": {"name": "r²SCAN+rVV10, with Bader's analysis of the density", "program": "our DFT code", "known_error": "In our tests on over 100 crystals, our DFT code's and VASP's mean charges of an element differed by 0.01 e in the median, and by about 0.3 e at most, in perchlorates, where our DFT code's match a calculation with all the electrons."}, "notes": ["A Bader charge is not an oxidation state: in a salt it's usually smaller, and in an alloy it also counts how the atoms share the space.", "Our own script averages the atoms' charges, and gives any maximum of the density on a bond between two like atoms of a non-metal or metalloid to those atoms.", "The values leave out spin–orbit coupling.", "The remaining notes are on the crystal's structure and ground state.", "The gap in r²SCAN+rVV10 is typically 20 to 30% too narrow, by our tests."], "values": {"mean_charges_e": {"Na": 0.87, "Ta": 1.99, "Se": -1.11, "S": -1.16}, "mean_basin_volumes_Å3": {"Na": 11.0, "Ta": 15.2, "Se": 48.3, "S": 41.7}}, "structure": {"cell": {"a": 9.873, "c": 11.624}, "sites": [["Na", "9b", 0.1646, 0.8354, 0], ["Ta", "3a", 0, 0, 0.1682], ["Se", "3a", 0, 0, 0.3759], ["S", "9b", 0.2082, 0.7918, 0.7683]], "relaxed_in": "r²SCAN+rVV10", "starting_structure": "a calculated one from the Open Quantum Materials Database"}, "ground_state": {"method": "r²SCAN+rVV10", "program": "our DFT code", "energy_above_hull_meV_per_atom": 109, "magnetic_order": "none"}, "notes_on_the_results": {"notes": ["The basins leave out 32% of the cell, where the density is under 0.001 electrons per bohr³."]}, "run_times": {"this_property": ["Our DFT code, r²SCAN+rVV10 single point with Bader charges (8 atoms, 128 k-points): 34 s on 4 vCPUs (Intel Xeon)."]}}